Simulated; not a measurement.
{"series": "on W(110), with half a layer of O in threefold hollows (2×1): HY dissociates at a bond to H", "what_changes": "the molecule HY", "about": "These values are gathered from the members' own records, and the series may have further members that aren't given here. A pair of members is compared in the methods that have both. The methods disagree on it if two put it in opposite orders, each by more than any stated margin, and it's otherwise too close to tell if one is within that margin. Signs are counted likewise. A percentage is null where the mean size is within the margin. Agreement between methods doesn't show that they're right.", "quantities": [{"quantity": "the barrier from the lowest earlier minimum on the surface to the saddle, in eV", "methods_and_checks": ["Plane-wave PAW DFT on slabs in the DFT code, with no zero-point terms. A learned potential proposed the structures, r²SCAN+rVV10 converged them, and any other method is a single point on those. This sort of step missed our check against measurements. Against 10 barriers from the gas to the dissociation of H₂, CH₄ and NH₃ on elemental metals, derived from experiments, r²SCAN+rVV10 was off by 0.34 eV on average (55% of their mean size), and too low in 9. Of 24 differences over 0.3 eV between those cases, r²SCAN+rVV10 had the right sign in 24, and was off by 0.26 eV (35%) on average. Most of the references are for a rigid face, where ours relaxes. That of H₂ on Ru is on the way in from the gas, where ours is a later saddle. No precursor was checked. RPBE has no dispersion term, so can put a state that dispersion binds, as it does a large adsorbed molecule, far too high. The methods' agreement is therefore also counted without it."], "members": [{"member": "H₂", "note": "Its own record lists a doubt.", "r²SCAN+rVV10": 0.06, "rev-vdW-DF2": 0.11, "RPBE": 0.22}, {"member": "H₂O", "r²SCAN+rVV10": 0.42, "rev-vdW-DF2": 0.38, "RPBE": 0.4}, {"member": "H₂S", "r²SCAN+rVV10": 0.2, "rev-vdW-DF2": 0.21, "RPBE": 0.31}, {"member": "MeOH", "r²SCAN+rVV10": 0.4, "rev-vdW-DF2": 0.34, "RPBE": 0.35}, {"member": "NH₃", "r²SCAN+rVV10": 1.09, "rev-vdW-DF2": 1.08, "RPBE": 1.21}, {"member": "N₂H₄", "r²SCAN+rVV10": 0.66, "rev-vdW-DF2": 0.58, "RPBE": 0.53}], "agreement": {"margin": 0.03, "all methods but RPBE": {"on_each_member's_sign": {"agree": 6, "disagree": 0}, "on_each_pair's_order": {"agree": 14, "disagree": 0, "too_close_to_tell": 1}}, "all methods": {"on_each_member's_sign": {"agree": 6, "disagree": 0}, "on_each_pair's_order": {"agree": 14, "disagree": 0, "too_close_to_tell": 1}}, "rev-vdW-DF2 against r²SCAN+rVV10": {"on_each_member's_sign": {"agree": 6, "disagree": 0}, "on_each_pair's_order": {"agree": 14, "disagree": 0, "too_close_to_tell": 1}, "mean_difference": -0.0217, "mean_absolute_difference_as_percent_of_the_mean_size": 8.8, "mean_absolute_difference_in_changes_between_members_as_percent_of_their_mean_size": 13.6}, "RPBE against r²SCAN+rVV10": {"on_each_member's_sign": {"agree": 6, "disagree": 0}, "on_each_pair's_order": {"agree": 14, "disagree": 0, "too_close_to_tell": 1}, "mean_difference": 0.0317, "mean_absolute_difference_as_percent_of_the_mean_size": 20.8, "mean_absolute_difference_in_changes_between_members_as_percent_of_their_mean_size": 31.9}}}, {"quantity": "the largest rise on the whole way from the reactants to the products, any desorption included, in eV", "methods_and_checks": ["Plane-wave PAW DFT on slabs in the DFT code, with no zero-point terms. A learned potential proposed the structures, r²SCAN+rVV10 converged them, and any other method is a single point on those. This sort of step missed our check against measurements. Against 10 barriers from the gas to the dissociation of H₂, CH₄ and NH₃ on elemental metals, derived from experiments, r²SCAN+rVV10 was off by 0.34 eV on average (55% of their mean size), and too low in 9. Of 24 differences over 0.3 eV between those cases, r²SCAN+rVV10 had the right sign in 24, and was off by 0.26 eV (35%) on average. Most of the references are for a rigid face, where ours relaxes. That of H₂ on Ru is on the way in from the gas, where ours is a later saddle. No precursor was checked. RPBE has no dispersion term, so can put a state that dispersion binds, as it does a large adsorbed molecule, far too high. The methods' agreement is therefore also counted without it."], "members": [{"member": "H₂", "note": "Its own record lists a doubt.", "r²SCAN+rVV10": 0.06, "rev-vdW-DF2": 0.11, "RPBE": 0.25}, {"member": "H₂O", "r²SCAN+rVV10": 0.42, "rev-vdW-DF2": 0.38, "RPBE": 0.4}, {"member": "H₂S", "r²SCAN+rVV10": 0.2, "rev-vdW-DF2": 0.21, "RPBE": 0.31}, {"member": "MeOH", "r²SCAN+rVV10": 0.4, "rev-vdW-DF2": 0.34, "RPBE": 0.35}, {"member": "NH₃", "r²SCAN+rVV10": 1.09, "rev-vdW-DF2": 1.08, "RPBE": 1.21}, {"member": "N₂H₄", "r²SCAN+rVV10": 0.66, "rev-vdW-DF2": 0.58, "RPBE": 0.53}], "agreement": {"margin": 0.03, "all methods but RPBE": {"on_each_member's_sign": {"agree": 6, "disagree": 0}, "on_each_pair's_order": {"agree": 14, "disagree": 0, "too_close_to_tell": 1}}, "all methods": {"on_each_member's_sign": {"agree": 6, "disagree": 0}, "on_each_pair's_order": {"agree": 14, "disagree": 0, "too_close_to_tell": 1}}, "rev-vdW-DF2 against r²SCAN+rVV10": {"on_each_member's_sign": {"agree": 6, "disagree": 0}, "on_each_pair's_order": {"agree": 14, "disagree": 0, "too_close_to_tell": 1}, "mean_difference": -0.0217, "mean_absolute_difference_as_percent_of_the_mean_size": 8.8, "mean_absolute_difference_in_changes_between_members_as_percent_of_their_mean_size": 13.6}, "RPBE against r²SCAN+rVV10": {"on_each_member's_sign": {"agree": 6, "disagree": 0}, "on_each_pair's_order": {"agree": 14, "disagree": 0, "too_close_to_tell": 1}, "mean_difference": 0.0367, "mean_absolute_difference_as_percent_of_the_mean_size": 21.9, "mean_absolute_difference_in_changes_between_members_as_percent_of_their_mean_size": 34.2}}}, {"quantity": "the saddle's energy from the gas, in eV", "methods_and_checks": ["Plane-wave PAW DFT on slabs in the DFT code, with no zero-point terms. A learned potential proposed the structures, r²SCAN+rVV10 converged them, and any other method is a single point on those. This sort of step missed our check against measurements. Against 10 barriers from the gas to the dissociation of H₂, CH₄ and NH₃ on elemental metals, derived from experiments, r²SCAN+rVV10 was off by 0.34 eV on average (55% of their mean size), and too low in 9. Of 24 differences over 0.3 eV between those cases, r²SCAN+rVV10 had the right sign in 24, and was off by 0.26 eV (35%) on average. Most of the references are for a rigid face, where ours relaxes. That of H₂ on Ru is on the way in from the gas, where ours is a later saddle. No precursor was checked. RPBE has no dispersion term, so can put a state that dispersion binds, as it does a large adsorbed molecule, far too high. The methods' agreement is therefore also counted without it."], "members": [{"member": "H₂", "note": "Its own record lists a doubt.", "r²SCAN+rVV10": 0.0, "rev-vdW-DF2": 0.05, "RPBE": 0.25}, {"member": "H₂O", "r²SCAN+rVV10": -0.32, "rev-vdW-DF2": -0.24, "RPBE": 0.27}, {"member": "H₂S", "r²SCAN+rVV10": -0.57, "rev-vdW-DF2": -0.49, "RPBE": 0.22}, {"member": "MeOH", "r²SCAN+rVV10": -0.54, "rev-vdW-DF2": -0.47, "RPBE": 0.26}, {"member": "NH₃", "r²SCAN+rVV10": -0.1, "rev-vdW-DF2": -0.01, "RPBE": 0.68}, {"member": "N₂H₄", "r²SCAN+rVV10": -1.02, "rev-vdW-DF2": -0.95, "RPBE": 0.0}], "agreement": {"margin": 0.03, "all methods but RPBE": {"on_each_member's_sign": {"agree": 4, "disagree": 0, "too_close_to_tell": 2}, "on_each_pair's_order": {"agree": 14, "disagree": 0, "too_close_to_tell": 1}}, "all methods": {"on_each_member's_sign": {"agree": 0, "disagree": 4, "too_close_to_tell": 2}, "on_each_pair's_order": {"agree": 9, "disagree": 1, "too_close_to_tell": 5}}, "rev-vdW-DF2 against r²SCAN+rVV10": {"on_each_member's_sign": {"agree": 4, "disagree": 0, "too_close_to_tell": 2}, "on_each_pair's_order": {"agree": 14, "disagree": 0, "too_close_to_tell": 1}, "mean_difference": 0.0733, "mean_absolute_difference_as_percent_of_the_mean_size": 17.3, "mean_absolute_difference_in_changes_between_members_as_percent_of_their_mean_size": 3.6}, "RPBE against r²SCAN+rVV10": {"on_each_member's_sign": {"agree": 0, "disagree": 4, "too_close_to_tell": 2}, "on_each_pair's_order": {"agree": 9, "disagree": 1, "too_close_to_tell": 5}, "mean_difference": 0.705, "mean_absolute_difference_as_percent_of_the_mean_size": 165.9, "mean_absolute_difference_in_changes_between_members_as_percent_of_their_mean_size": 66.7}}}, {"quantity": "the adsorption energy, in eV", "methods_and_checks": ["Plane-wave PAW DFT on slabs in the DFT code, with no zero-point terms. A learned potential proposed the structures, r²SCAN+rVV10 converged them, and any other method is a single point on those. This sort of step missed our check against measurements. Against 10 barriers from the gas to the dissociation of H₂, CH₄ and NH₃ on elemental metals, derived from experiments, r²SCAN+rVV10 was off by 0.34 eV on average (55% of their mean size), and too low in 9. Of 24 differences over 0.3 eV between those cases, r²SCAN+rVV10 had the right sign in 24, and was off by 0.26 eV (35%) on average. Most of the references are for a rigid face, where ours relaxes. That of H₂ on Ru is on the way in from the gas, where ours is a later saddle. No precursor was checked. RPBE has no dispersion term, so can put a state that dispersion binds, as it does a large adsorbed molecule, far too high. The methods' agreement is therefore also counted without it."], "members": [{"member": "H₂", "note": "Its own record lists a doubt.", "r²SCAN+rVV10": -0.06, "rev-vdW-DF2": -0.05, "RPBE": 0.03}, {"member": "H₂O", "r²SCAN+rVV10": -0.74, "rev-vdW-DF2": -0.62, "RPBE": -0.13}, {"member": "H₂S", "r²SCAN+rVV10": -0.77, "rev-vdW-DF2": -0.7, "RPBE": -0.08}, {"member": "MeOH", "r²SCAN+rVV10": -0.94, "rev-vdW-DF2": -0.81, "RPBE": -0.09}, {"member": "NH₃", "r²SCAN+rVV10": -1.19, "rev-vdW-DF2": -1.09, "RPBE": -0.53}, {"member": "N₂H₄", "r²SCAN+rVV10": -1.68, "rev-vdW-DF2": -1.53, "RPBE": -0.54}], "agreement": {"margin": 0.03, "all methods but RPBE": {"on_each_member's_sign": {"agree": 6, "disagree": 0}, "on_each_pair's_order": {"agree": 14, "disagree": 0, "too_close_to_tell": 1}}, "all methods": {"on_each_member's_sign": {"agree": 5, "disagree": 0, "too_close_to_tell": 1}, "on_each_pair's_order": {"agree": 11, "disagree": 2, "too_close_to_tell": 2}}, "rev-vdW-DF2 against r²SCAN+rVV10": {"on_each_member's_sign": {"agree": 6, "disagree": 0}, "on_each_pair's_order": {"agree": 14, "disagree": 0, "too_close_to_tell": 1}, "mean_difference": 0.0967, "mean_absolute_difference_as_percent_of_the_mean_size": 10.8, "mean_absolute_difference_in_changes_between_members_as_percent_of_their_mean_size": 9.4}, "RPBE against r²SCAN+rVV10": {"on_each_member's_sign": {"agree": 5, "disagree": 0, "too_close_to_tell": 1}, "on_each_pair's_order": {"agree": 11, "disagree": 1, "too_close_to_tell": 3}, "mean_difference": 0.673, "mean_absolute_difference_as_percent_of_the_mean_size": 75.1, "mean_absolute_difference_in_changes_between_members_as_percent_of_their_mean_size": 62.4}}}, {"quantity": "the reaction energy, in eV", "methods_and_checks": ["Plane-wave PAW DFT on slabs in the DFT code, with no zero-point terms. A learned potential proposed the structures, r²SCAN+rVV10 converged them, and any other method is a single point on those. This sort of step missed our check against measurements. Against 10 barriers from the gas to the dissociation of H₂, CH₄ and NH₃ on elemental metals, derived from experiments, r²SCAN+rVV10 was off by 0.34 eV on average (55% of their mean size), and too low in 9. Of 24 differences over 0.3 eV between those cases, r²SCAN+rVV10 had the right sign in 24, and was off by 0.26 eV (35%) on average. Most of the references are for a rigid face, where ours relaxes. That of H₂ on Ru is on the way in from the gas, where ours is a later saddle. No precursor was checked. RPBE has no dispersion term, so can put a state that dispersion binds, as it does a large adsorbed molecule, far too high. The methods' agreement is therefore also counted without it."], "members": [{"member": "H₂", "note": "Its own record lists a doubt.", "r²SCAN+rVV10": -1.1, "rev-vdW-DF2": -0.89, "RPBE": -0.63}, {"member": "H₂O", "r²SCAN+rVV10": -1.85, "rev-vdW-DF2": -1.58, "RPBE": -0.88}, {"member": "H₂S", "r²SCAN+rVV10": -2.19, "rev-vdW-DF2": -1.93, "RPBE": -1.17}, {"member": "MeOH", "r²SCAN+rVV10": -2.22, "rev-vdW-DF2": -1.96, "RPBE": -1.01}, {"member": "NH₃", "r²SCAN+rVV10": -1.72, "rev-vdW-DF2": -1.53, "RPBE": -0.83}, {"member": "N₂H₄", "r²SCAN+rVV10": -2.9, "rev-vdW-DF2": -2.64, "RPBE": -1.54}], "agreement": {"margin": 0.03, "all methods but RPBE": {"on_each_member's_sign": {"agree": 6, "disagree": 0}, "on_each_pair's_order": {"agree": 14, "disagree": 0, "too_close_to_tell": 1}}, "all methods": {"on_each_member's_sign": {"agree": 6, "disagree": 0}, "on_each_pair's_order": {"agree": 14, "disagree": 0, "too_close_to_tell": 1}}, "rev-vdW-DF2 against r²SCAN+rVV10": {"on_each_member's_sign": {"agree": 6, "disagree": 0}, "on_each_pair's_order": {"agree": 14, "disagree": 0, "too_close_to_tell": 1}, "mean_difference": 0.242, "mean_absolute_difference_as_percent_of_the_mean_size": 12.1, "mean_absolute_difference_in_changes_between_members_as_percent_of_their_mean_size": 5.1}, "RPBE against r²SCAN+rVV10": {"on_each_member's_sign": {"agree": 6, "disagree": 0}, "on_each_pair's_order": {"agree": 14, "disagree": 0, "too_close_to_tell": 1}, "mean_difference": 0.987, "mean_absolute_difference_as_percent_of_the_mean_size": 49.4, "mean_absolute_difference_in_changes_between_members_as_percent_of_their_mean_size": 50.4}}}]}